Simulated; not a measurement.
{"formula": "BaWN3", "space_group": "P2_1/c", "property": "orbital make-up of the electronic states", "method": {"name": "r²SCAN, with Löwdin's projections of the states", "program": "our DFT code", "known_error": "In our tests on 61 crystals, our DFT code and VASP agreed within 0.05 eV on a centre and 1 point on a share nine times in ten, but another choice of orbitals often changes a share by 10 to 60% of itself, and typically moves a centre by 0.1 eV, or by 0.3 for an early metal's d and 0.7 for a metal's p."}, "notes": ["Our DFT code projects the states on free atoms' orbitals, made orthogonal by Löwdin's method, and our own script averages over energy, so counts and shares are approximate.", "A shell's centre is the mean energy of the middle 80% of its filled states, over all its element's atoms, and its marks are the means around their 10% and 90% points. Its count includes its share of the bonds, so a formally empty shell has one too.", "What a shell has below the lowest energy that is counted, as in the 2s bands of N, O and F, is left out, so its count can be short.", "Energies are from the valence-band top, and states are counted down to −12 eV, or −17 for Ba 5p. A shell may have gaps between its marks, so its centre is a mean and needn't be a level. Weight in a distant band can pull a mark far out, and the centre too.", "The shares of the highest filled and the lowest empty state are means over any states that are degenerate with them. Those within 0.3 eV can differ, since a flatter band nearby can outweigh that state.", "The rest of the states lies in shells that aren't named, such as most elements' outer s, or in no orbital, as between the atoms. Most metals' empty p shells aren't projected on, so their neighbours' counts and shares take in part of that weight.", "The empty d shell of Ba is projected on for the shares, and not for the counts.", "The d shell of Ba is wide enough to take in part of the neighbours' states, so its weight in the filled states can be too high.", "These states are calculated without spin–orbit coupling, which would split Ba 5p and W 5d.", "The remaining notes are on the crystal's structure and ground state.", "The gap in r²SCAN is typically 20 to 30% too narrow, by our tests."], "caution": "The crystal's structure or ground state is in some doubt; see the notes after the results.", "values": {"filled_shells": {"Ba 5p": {"electrons_per_atom": 6.0, "centre_eV": -12.52, "lower_mark_eV": -13.6, "upper_mark_eV": -11.5}, "W 5d": {"electrons_per_atom": 3.7, "centre_eV": -4.24, "lower_mark_eV": -6.5, "upper_mark_eV": -1.8}, "N 2p": {"electrons_per_atom": 4.0, "centre_eV": -3.45, "lower_mark_eV": -6.2, "upper_mark_eV": -0.8}}, "shares_within_0.3_eV_of_the_valence_band_top_percent": {"N 2p": 76, "W 5d": 12, "Ba 5d": 6, "the rest": 6}, "shares_within_0.3_eV_of_the_conduction_band_bottom_percent": {"W 5d": 57, "N 2p": 20, "Ba 5d": 14, "the rest": 8}, "shares_of_the_highest_filled_state_percent": {"N 2p": 81, "W 5d": 10, "Ba 5d": 3, "the rest": 5}, "shares_of_the_lowest_empty_state_percent": {"W 5d": 57, "N 2p": 18, "Ba 5d": 17, "the rest": 7}}, "structure": {"cell": {"a": 7.603, "b": 5.733, "c": 10.22, "beta": 131.14}, "sites": [["Ba", "4e", 0.21, 0.2392, 0.3698], ["W", "4e", 0.3417, 0.7374, 0.638], ["N", "4e", 0.0825, 0.565, 0.5706], ["N", "4e", 0.2949, 0.7434, 0.9441], ["N", "4e", 0.375, 0.0596, 0.7081]], "relaxed_in": "r²SCAN", "starting_structure": "a calculated one from the Materials Project"}, "ground_state": {"method": "r²SCAN", "program": "our DFT code", "energy_above_hull_meV_per_atom": 37, "magnetic_order": "none"}, "notes_on_the_results": {"notes": ["The highest energy at which Ba 5p holds most of the states is −11.89 eV, and the next band begins 0.15 eV above that.", "The remaining notes are on the crystal's structure and ground state.", "Only estimates put some other structures of this formula higher, so one may still be lower. They rest on stored DFT results in VASP's r²SCAN, shifted by a fit to the scale of our DFT code's r²SCAN. Only the shift depends on structures that a learned potential relaxed."]}, "run_times": {"this_property": ["Our DFT code, r²SCAN single point with density of states, 2 runs (20 atoms, 80 k-points, 640-point k-mesh for the density of states): 51 to 58 s each on 16 vCPUs.", "Of these, the runs added for the analysis of the shells (methods run: r²SCAN) used 14 vCPU-minutes.", "Of these, the runs added for the analysis of the band edges (methods run: r²SCAN) used 15 vCPU-minutes.", "A calculation may also rest on runs that weren't added for it."]}}